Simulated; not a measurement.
{"step": "CH3CH2CH2* → CH3CHCH2* + H*", "face": "Ru(10-11)", "about": "Part of a network of reactions for the thermal atomic layer deposition of Ru on itself. The slab was cut from the crystal at rev-vdW-DF2's lattice (a = 2.711, c = 4.276 Å), and is 6.5 Å thick, with its lowest 50% of atoms held. In rev-vdW-DF2 its surface energy is 10% above that of the lowest face that was tried, (0001). In rev-vdW-DF2's tests of this slab with Cl, CO and an adatom, a finer k-mesh than the energies' moved an energy of adsorption by up to 0.02 eV (1.0%), a wider cell (where the site was the same) by 0.008 eV (0.4%), and more held layers by 0.09 eV (4.8%), where the percentages are of those energies' mean size.", "method": "Plane-wave PAW DFT in our DFT code. rev-vdW-DF2 made the structures and vibrations, from starts that learned potentials proposed, and r²SCAN+rVV10, optB88-vdW and RPBE are single points on those structures. optB88-vdW is close kin to rev-vdW-DF2, so their agreement shows little, and RPBE has no dispersion, so it binds large fragments too weakly. A star marks what is adsorbed. Each fragment is alone in its cell on a clean face, where a film that grows is crowded and rough. Energies are electronic, with no zero-point energy unless they say so. The slab is Ru56, with its lowest 28 atoms held, in a cell of 0.93 nm² by 25 Å, with a dipole correction. Its k-mesh is 2×2 shifted for structures and 3×3 for energies, which are extrapolated from a Gaussian smearing of 0.2 eV. Each energy had a search for lower electronic states. rev-vdW-DF2's also tested for a magnet, and the other methods have spin only where it found one. Wavenumbers are with the slab held still, so by the reduced mass the stretch of a bond to one of its atoms is too low, by up to about half where that atom is much the lighter. Reactants and products are each at their lowest found, and apart, from runs that aren't among those timed here. Atoms count as bonded within 1.22 times the sum of their covalent radii plus 0.1 Å, and hollows of different stacking aren't told apart.", "search": "The learned potential PET-MAD began 18 scans and 40 guesses with the bonds half made, and refined the lowest, which it also tried at 24 other places. Another learned potential climbed from 32 copies of the lowest tops. DFT tried 4 of the lowest paths, and a lower one may exist. Moves between sites and conformers are taken to be faster than the step. One calculator jumped between all these structures, which is the likely cause of any warning on its trajectory's energy.", "known_errors": ["Against 15 barriers of small molecules on Ru, Rh, Ir and NiAl, derived from measurements (three are those of functionals that match molecular beams, one of them RPBE), the mean absolute error was 0.41 eV (46% of the mean size) in rev-vdW-DF2, 0.50 (55%) in r²SCAN+rVV10, 0.35 (39%) in optB88-vdW and 0.16 (18%) in RPBE. On average rev-vdW-DF2 put the 7 from the gas 0.56 eV (77%) too low, the 5 splittings on the surface 0.29 eV (31%) too low and the 3 recombinations 0.28 eV (22%) too high. In rev-vdW-DF2, 29 differences between them of over 0.2 eV (0.87 on average) were 58% off, and 86% had the right sign. So rev-vdW-DF2 missed our pass mark (0.2 eV and 25%, with differences under 50% off and 85% right in sign). RPBE met it. Trends between faces are barely tested. No measured case had a halogen, a precursor or a large ligand, or was on Mo or a silicide.", "A random 162 steps were searched again on PET-MAD alone, about three times as hard and from another seed. In rev-vdW-DF2 its top was over 0.1 eV lower (about 14% of a typical barrier) in 24, and that much higher in 11. Only 10 of the lower ones were converged saddles that lead to the products, and those were at most 0.5 eV lower.", "As a test of the program alone, VASP made r²SCAN+rVV10 single points on the same structures for 1099 steps of smaller fragments without spin. Its barriers differed from our DFT code's by a mean 0.004 eV (0.6% of their mean size), and by at most 0.03."], "outcome": "The top is a saddle that was converged on DFT's forces, with a negative curvature along its mode. DFT relaxations from its two sides gave the structures before and after it. Those could stop at 0.05 eV/Å, so either may be a shelf and no true minimum.", "top_above_the_reactants_eV": {"rev-vdW-DF2": 0.18, "r²SCAN+rVV10": 0.18, "optB88-vdW": 0.22, "RPBE": 0.23, "range": "0.05 eV, 25% of their mean size (0.04 eV without RPBE)"}, "reaction_energy_eV": {"rev-vdW-DF2": -0.5, "r²SCAN+rVV10": -0.56, "optB88-vdW": -0.46, "RPBE": -0.36, "range": "0.20 eV, 43% of their mean size (0.10 eV without RPBE)", "signs": "agree"}, "rates": {"about": "By transition-state theory, at kT/h over the highest in free energy of the top and the two sides, with no tunnelling, diffusion or count of equivalent paths. Where two fragments meet, a constant is per site, and is to be multiplied by both coverages. The adsorbate's atoms vibrate harmonically on a rigid slab, with imaginary modes and those under 50 cm⁻¹ raised to that, which understates the entropy of what is loosely bound.", "°C": [200, 300, 400], "forward": {"rev-vdW-DF2_zero_point_change_to_the_top_eV": -0.11, "rev-vdW-DF2_prefactor_over_the_top_at_300_°C_per_s": "4.8e+12", "log10_rate_constant_per_s": {"rev-vdW-DF2": [11.9, 12.1, 12.2], "r²SCAN+rVV10": [11.9, 12.1, 12.2], "optB88-vdW": [11.4, 11.7, 11.9], "RPBE": [11.3, 11.6, 11.8], "range": [0.6, 0.5, 0.4], "range_without_RPBE": [0.5, 0.4, 0.3]}}, "backward": {"rev-vdW-DF2_zero_point_change_to_the_top_eV": 0.01, "rev-vdW-DF2_prefactor_over_the_top_at_300_°C_per_s": "9.8e+12", "log10_rate_constant_per_s": {"rev-vdW-DF2": [5.7, 7.0, 7.9], "r²SCAN+rVV10": [5.0, 6.4, 7.4], "optB88-vdW": [5.6, 6.9, 7.9], "RPBE": [6.5, 7.7, 8.5], "range": [1.5, 1.3, 1.1], "range_without_RPBE": [0.7, 0.6, 0.5]}}}, "in_rev-vdW-DF2": {"apart": {"CH3CH2CH2*": "C to 3 Ru; H to 1 Ru (×2); C to 1 Ru", "CH3CHCH2*": "C to 2 Ru (×2); H to 1 Ru", "H*": "H to 3 Ru"}, "along_the_path": {"before": {"eV_against_the_top_on_the_structures_mesh": -0.17, "parting_C4–H5_Å": 1.17, "bonded": "C to 3 Ru; H to 1 Ru (×2); C to 1 Ru"}, "top": {"eV_against_the_top_on_the_structures_mesh": 0.0, "parting_C4–H5_Å": 1.51, "bonded": "C to 3 Ru; C to 1 Ru; H to 1 Ru"}, "after": {"eV_against_the_top_on_the_structures_mesh": -0.53, "parting_C4–H5_Å": 2.82, "bonded": "C to 3 Ru; H to 1 Ru; C to 1 Ru; H to 2 Ru"}}, "at_the_top": {"bonds_to_the_slab_Å": {"C1–Ru(s)": [2.21, 2.33, 2.33], "C4–Ru(s)": [2.23], "H5–Ru(s)": [1.7]}, "own_bonds_Å": {"C1–H2": 1.14, "C1–C4": 1.49, "C4–C7": 1.51}, "bader_charge_e": -0.26, "bader_charges_e": {"C1": -0.31, "C4": -0.06, "C7": 0.03}, "work_function_eV": {"clean": 5.2, "with_it": 4.34}, "d_band_centre_of_the_bonded_atoms_when_clean_eV": -1.38, "largest_move_of_a_slab_atom_Å": 0.11, "wavenumbers_cm-1": "861i 74 110 194 202 231 332 422 444 562 646 865 981 994 1062 1099 1112 1159 1235 1299 1358 1426 1436 1772 2503 2553 2928 2988 2999 3017", "structure_Å": "C1 0.00 0.00 1.63; H2 -1.13 -0.07 1.80; H3 0.45 -0.99 1.97; C4 0.61 1.17 2.31; H5 1.09 2.32 1.47; H6 -0.14 1.82 2.77; C7 1.82 0.91 3.19; H8 1.50 0.45 4.14; H9 2.53 0.23 2.69; H10 2.35 1.85 3.43; Ru(s) -1.39 -0.03 -0.24; Ru(s) 0.88 1.33 0.10; Ru(s) 0.86 -1.45 0.02"}}, "run_times": ["a search for a fragment's poses with the learned potential PET-MAD (66 atoms): 593 s on 16 vCPUs (Intel Xeon).", "a search for a step's saddles with the learned potential PET-MAD (66 atoms): 605 s on 16 vCPUs (AMD EPYC).", "rev-vdW-DF2 search for a saddle and its ends in our DFT code, with the learned potential PET-MAD choosing the steps, 2 runs (66 atoms): 247 to 453 s each on 16 vCPUs (AMD EPYC).", "rev-vdW-DF2 relaxation of a slab in our DFT code (56 atoms): 27 s on 16 vCPUs (AMD EPYC).", "rev-vdW-DF2 single point on a slab in our DFT code, with a search for lower electronic states, 3 runs (56 to 66 atoms): 19 to 790 s each on 16 vCPUs (AMD EPYC, Intel Xeon).", "r²SCAN+rVV10 single point on a slab in our DFT code, with a search for lower electronic states, 2 runs (56 to 66 atoms): 107 to 301 s each on 16 vCPUs (AMD EPYC, Intel Xeon).", "optB88-vdW single point on a slab in our DFT code, with a search for lower electronic states, 2 runs (56 to 66 atoms): 53 to 68 s each on 16 vCPUs (Intel Xeon).", "RPBE single point on a slab in our DFT code, with a search for lower electronic states, 2 runs (56 to 66 atoms): 29 to 61 s each on 16 vCPUs (AMD EPYC, Intel Xeon).", "searches for saddles and their ends with a learned potential, and not DFT (66 atoms): 13 s on one shared H100.", "rev-vdW-DF2 force constants of an adsorbate by finite differences in our DFT code, 2 runs (66 atoms): 295 to 360 s each on 16 vCPUs (AMD EPYC)."]}